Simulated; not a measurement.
{"formula": "CaTi2O5", "space_group": "Pbam", "property": "electronic permittivity and Born charges", "method": {"name": "HSE06 perturbation theory, with the ions held, on the structure from r²SCAN", "program": "dft", "known_error": "In our tests of HSE06 on 19 crystals without moments, the electronic permittivity was typically 2% from the measured one, and at worst 35% too low."}, "notes": ["The indices and the reflectance, at normal incidence, hold well below the gap and above the vibrations, and the polarisability is by Clausius and Mossotti's relation. A single permittivity is a mean over directions, and the single index and the reflectance follow from the mean electronic permittivity. The principal indices are listed lowest first, and the birefringence is their spread.", "Tensors have x along a and y in the plane of a and b, and a Born tensor is that of the atom at its site's listed position, with a row for each direction of the field. An element's sites are numbered in the structure's order.", "The structure's stability wasn't tested in HSE06.", "The remaining notes are on the crystal's structure and ground state.", "In a wide-gap oxide of Ti, V, Nb, Ta, Mo or W, the gap in r²SCAN is typically 0 to 15% below the measured edge of absorption, by our tests."], "structure": {"cell": {"a": 7.559, "b": 8.531, "c": 5.854}, "sites": [["Ca", "4g", 0.1362, 0.3353, 0], ["Ti", "4e", 0, 0, 0.2407], ["Ti", "4h", 0.1152, 0.6424, 0.5], ["O", "4f", 0, 0.5, 0.2871], ["O", "4g", 0.1566, 0.0564, 0], ["O", "4h", 0.1585, 0.0742, 0.5], ["O", "8i", 0.1046, 0.7946, 0.2606]], "relaxed_in": "r²SCAN", "starting_structure": "a guess, made by putting other elements into another crystal's structure, and relaxing or resizing it with learned potentials"}, "values": {"electronic_permittivity": 4.42, "refractive_index": 2.1, "principal_refractive_indices": [1.994, 2.094, 2.214], "birefringence": 0.219, "reflectance_below_the_gap": 0.126, "electronic_polarisability_Å3_per_formula_unit": 12.0, "electronic_permittivity_tensor": [[3.98, 0, 0], [0, 4.9, 0], [0, 0, 4.39]], "born_charges_e": [{"site": "Ca", "mean": 2.51, "tensor": [[2.53, 0.31, 0], [0.07, 2.36, 0], [0, 0, 2.64]]}, {"site": "Ti1", "mean": 5.5, "tensor": [[4.26, -0.32, 0], [-0.97, 6.14, 0], [0, 0, 6.09]]}, {"site": "Ti2", "mean": 4.99, "tensor": [[4.33, -0.26, 0], [0.26, 6.29, 0], [0, 0, 4.34]]}, {"site": "O1", "mean": -2.4, "tensor": [[-1.75, -0.69, 0], [-1.1, -3.05, 0], [0, 0, -2.39]]}, {"site": "O2", "mean": -2.45, "tensor": [[-1.99, -0.25, 0], [-0.12, -1.8, 0], [0, 0, -3.56]]}, {"site": "O3", "mean": -2.76, "tensor": [[-4.15, -1.28, 0], [-1.22, -1.68, 0], [0, 0, -2.46]]}, {"site": "O4", "mean": -2.69, "tensor": [[-1.62, 0.68, -0.14], [0.82, -4.13, 1.25], [-0.2, 1.25, -2.33]]}]}, "ground_state": {"method": "r²SCAN", "program": "dft", "energy_above_hull_meV_per_atom": 0, "magnetic_order": "none"}, "run_times": {"this_property": ["HSE06 single point (32 atoms, 8 k-points): 29 s on 16 vCPUs (AMD EPYC).", "HSE06 DFPT permittivity and Born charges with their ground state (32 atoms, 8 k-points): 8.2 min on 16 vCPUs (AMD EPYC).", "Together these used 2.3 vCPU-hours."]}}